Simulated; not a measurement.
{"formula": "NaLaHgF6", "space_group": "P3", "property": "band gap", "method": {"name": "HSE06, without phonons or spin–orbit coupling, but for the values that name the coupling", "program": "dft"}, "notes": ["HSE06's band edges were sought on its k-mesh, at points where the ground state's bands lie at or near their edges, and where its own levels pointed to a narrower gap. So a place that symmetry doesn't fix is usually taken from those bands, and is only rough.", "The change that spin–orbit coupling makes to the gap is from HSE06 made self-consistent with it.", "Coordinates of k are in the reciprocal axes of the conventional cell."], "structure": {"cell": {"a": 6.066, "c": 3.804}, "sites": [["Na", "1a", 0, 0, 0], ["La", "1b", "1/3", "2/3", 0.3098], ["Hg", "1c", "2/3", "1/3", 0.7931], ["F", "3d", 0.0831, 0.3924, 0.8071], ["F", "3d", 0.3747, 0.2923, 0.2965]], "relaxed_in": "r²SCAN", "starting_structure": "a guess, made by putting other elements into another crystal's structure, and relaxing or resizing it with learned potentials"}, "values": {"band_gap_eV": 5.39, "gap_type": "indirect", "valence_top_at": "near k = (0, 0, 0.35)", "conduction_bottom_at": "Γ", "least_direct_gap_eV": 5.58, "least_direct_gap_at": "Γ", "band_gap_with_spin_orbit_eV": 5.2, "least_direct_gap_with_spin_orbit_eV": 5.37}, "ground_state": {"method": "r²SCAN", "program": "dft", "energy_above_hull_meV_per_atom": 0, "band_gap_eV": 3.99, "band_gap_with_spin_orbit_eV": 3.8, "magnetic_order": "none"}, "notes_on_the_results": {"on_the_method": {"known_error": "In our tests on ten ionic halides to which it gave 4 to 6 eV, HSE06 was 1.1 to 2.6 eV narrower than the measured band gap."}}, "run_times": {"this_property": ["HSE06 single point with band energies, 2 runs (9 atoms, 36 k-points): 6 s (bands at 1 k-point) and 10 s (bands at 3 k-points) on 16 vCPUs (AMD EPYC).", "HSE06+SOC single point with band energies (9 atoms, 36 k-points, bands at 1 k-point): 32 s on 16 vCPUs (AMD EPYC).", "Together these used 13 vCPU-minutes."]}}